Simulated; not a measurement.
{"formula": "Sr0.5La0.5Al4", "space_group": "I4/mmm", "property": "random alloy", "of": {"alloy": "Sr1-xLaxAl4", "x": 0.5}, "method": {"name": "r²SCAN on a special quasirandom cell of 80 atoms, at 0 K and without the entropy of mixing", "program": "The DFT code, and icet 4.0 for the arrangement", "known_error": "We have no test on such alloys, and in our tests on eight alloys of two metals, the mixing energy missed the measured or fitted one by 17 meV per atom on average, and by 48 in Cu–Au."}, "notes": ["Neither end member was found to have moments, and the cell was calculated without spin.", "The distances are means over each shared site's 16 nearest atoms.", "The formation energy is relative to double hcp La, fcc Sr (ferromagnetic in r²SCAN, unlike the real metal; the moments lower that metal by about 8 meV per Sr atom) and fcc Al."], "structure": {"cell": {"a": 4.427, "c": 11.079}, "sites": [[{"Sr": 0.5, "La": 0.5}, "2a", 0, 0, 0], ["Al", "4d", 0, 0.5, 0.25], ["Al", "4e", 0, 0, 0.3834]], "relaxed_in": "r²SCAN", "starting_structure": "one between the relaxed SrAl4 and LaAl4, both begun in the structure of SrAl4, which is a calculated one from the Materials Project"}, "values": {"mixing_energy_meV_per_atom": 3.3, "interaction_parameter_eV_per_shared_site": 0.066, "formation_energy_eV_per_atom": -0.318, "density_g_per_cm3": 3.38, "volume_Å3_per_atom": 21.71, "volume_above_vegards_law_percent": -0.1, "mean_nearest_neighbour_distances_Å": {"Sr–Al": 3.47, "La–Al": 3.46}}, "ground_state": {"method": "r²SCAN", "program": "dft", "energy_above_hull_meV_per_atom": 5}, "notes_on_the_results": {"notes": ["The mixing energy takes the end members on the cell's own k-points, and would be 4.1 meV per atom with them on their usual meshes. In our tests on small cells of metals, the k-points left errors of up to 4 meV per atom in the mixing energy.", "The structure is the supercell's average, in SrAl4's symmetry, and the atoms lie up to 0.04 Å from its sites. A learned potential took the relaxation's first steps, and DFT finished it."]}, "run_times": {"this_property": ["The learned potential PET-MAD, first guess at the structure, which DFT may not use, 2 runs (5 atoms): 9 to 10 s each on 4 vCPUs.", "r²SCAN single point, 4 runs (5 atoms): from 4 s (864 k-points) to 11 s (75 k-points, spin-polarised) on 4 vCPUs, summing to 26 s.", "r²SCAN relaxation, 2 runs (5 atoms): 6 s (200 k-points, 6 steps) and 7 s (400 k-points, 4 steps) on 4 vCPUs.", "r²SCAN single point with band energies, 3 runs (5 atoms, 400 k-points): from 6 s (bands at 60 k-points) to 9 s (bands at 184 k-points) on 4 vCPUs, summing to 23 s.", "r²SCAN single point with band energies (5 atoms, 400 k-points, bands at 558 k-points): 6 s on 16 vCPUs (AMD EPYC).", "r²SCAN single point, 9 runs: from 5 s (5 atoms, 288 k-points, light settings) to 12 s (10 atoms, 144 k-points, spin-polarised, light settings) on 4 vCPUs (AMD EPYC), summing to 75 s.", "r²SCAN single point, 2 runs: 6 s (10 atoms, 144 k-points, spin-polarised, light settings) and 2.1 min (80 atoms, 4×4×4 k-mesh) on 16 vCPUs (AMD EPYC).", "r²SCAN relaxation, 2 runs (5 atoms): 10 s (400 k-points, 7 steps) and 12 s (864 k-points, 5 steps) on 4 vCPUs (AMD EPYC).", "r²SCAN relaxation (80 atoms, 3×3×3 k-mesh, 4 steps): 93 s on 16 vCPUs (AMD EPYC).", "r²SCAN single point with band energies (5 atoms, 400 k-points, bands at 184 k-points): 9 s on 4 vCPUs (AMD EPYC).", "The learned potential PET-MAD, relaxations of the shaken end members, with the choice of their supercell (80 atoms): 30 s on 4 vCPUs (AMD EPYC).", "icet and the learned potential PET-MAD, search for a special quasirandom structure, and its relaxation to start DFT from (80 atoms): 34 s on 4 vCPUs (AMD EPYC).", "Together these used 79 vCPU-minutes.", "Its runs, timed or not, include those on its pure end members."]}}